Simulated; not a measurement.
{"formula": "RbLiPuBr5", "space_group": "C2/c", "property": "electric field gradients and quadrupole couplings", "method": {"name": "r²SCAN+U (U = 1 eV on Pu)", "program": "dft", "known_error": "In our tests on 74 crystals, none a known magnet or with a U, 83 quadrupole couplings lay typically 10% from the measured ones, but small ones can be far off, and in four salts with nearly degenerate d orbitals Fe's Mössbauer splittings were mostly 1.6 to 3 times too large."}, "notes": ["The gradients are for atoms at rest. Vzz is the tensor's principal value of largest size. A coupling is the size of eQVzz/h, for the isotope's tabulated quadrupole moment Q (Stone, IAEA, INDC(NDS)-0833, 2021). A site's number counts its element's sites in the structure's order.", "Spin–orbit coupling is left out, which can move the gradients at and beside Pu. In our tests it moved some heavy elements' by next to nothing, and Bi's in Bi₂Se₃ by over half.", "The gradients are those of the magnetic state, whose order, uneven filling of the orbitals or slight distortion can give a site a gradient or an asymmetry that the structure's symmetry forbids. Where it makes a site's atoms differ, the largest is given. An NQR line leaves out the hyperfine field of that order, which would split it.", "The remaining notes are on the crystal's structure and ground state.", "With spin–orbit coupling a gap in r²SCAN+U is usually too narrow, so it needn't be nearer the real one than the gap without.", "r²SCAN+U can choose the wrong magnetic order, or give one to a crystal that really has none."], "caution": "Some of these results are doubtful; see the notes after them.", "structure": {"cell": {"a": 9.412, "b": 12.807, "c": 10.67, "beta": 112.73}, "sites": [["Rb", "4e", 0, 0.3553, 0.25], ["Li", "4e", 0, 0.6919, 0.25], ["Pu", "4a", 0, 0, 0], ["Br", "4e", 0, 0.0888, 0.25], ["Br", "8f", 0.1147, 0.2017, 0.6127], ["Br", "8f", 0.1896, 0.4287, 0.9331]], "relaxed_in": "r²SCAN+U (U = 1 eV on Pu)", "starting_structure": "a calculated one from the Alexandria database"}, "values": {"sites": {"Rb": {"Vzz_1e21_V_per_m2": 4.2, "asymmetry": 0.22, "isotope": "87Rb", "quadrupole_coupling_size_MHz": 13.6, "highest_NQR_line_MHz": 6.83}, "Li": {"Vzz_1e21_V_per_m2": 0.024, "asymmetry": 0.95, "isotope": "7Li", "quadrupole_coupling_size_MHz": 0.023, "highest_NQR_line_MHz": 0.013}, "Pu": {"Vzz_1e21_V_per_m2": null}, "Br1": {"Vzz_1e21_V_per_m2": 10.2, "asymmetry": 0.6, "Vzz_axis": "along c", "isotope": "79Br", "quadrupole_coupling_size_MHz": 75.9, "highest_NQR_line_MHz": 40.2}, "Br2": {"Vzz_1e21_V_per_m2": 9.23, "asymmetry": 0.23, "Vzz_axis": "at 42° to its shortest bond (to Li)", "isotope": "79Br", "quadrupole_coupling_size_MHz": 68.9, "highest_NQR_line_MHz": 34.8}, "Br3": {"Vzz_1e21_V_per_m2": 10.2, "asymmetry": 0.18, "Vzz_axis": "towards a neighbouring Pu", "isotope": "79Br", "quadrupole_coupling_size_MHz": 76.5, "highest_NQR_line_MHz": 38.5}}}, "ground_state": {"method": "r²SCAN+U", "program": "dft", "energy_above_hull_meV_per_atom": 30, "magnetic_order": "ferromagnetic", "kind_of_order_is_decided_in_this_method": false}, "notes_on_the_results": {"notes": ["In 10²¹ V/m², Vzz comes out as +14.6 (asymmetry 0.19) at Pu. That isn't given as a value, since the f shell may be partly filled, and this calculation can't be relied on for which of its orbitals are filled.", "By Löwdin's projections, Br1's p orbital along the axis of Vzz holds 1.72 electrons, and the two across it 1.83 each on average; Br2's p orbital along the axis of Vzz holds 1.78 electrons, and the two across it 1.88 each on average; Br3's p orbital along the axis of Vzz holds 1.78 electrons, and the two across it 1.88 each on average. These counts move charge from anions to cations, so they compare only between sites with like neighbours, and to about 0.03 electron. In our tests an imbalance of under 0.2 electron followed the gradient poorly.", "Where the asymmetry is near 1, Vzz's sign and axis say little.", "The remaining notes are on the crystal's structure and ground state.", "The ground state's moments on plutonium are the spins alone, without the orbital moments that spin–orbit coupling brings. The real moments on plutonium, and their order, may be quite different, or they may vanish.", "The magnetic order is undecided, since the lowest states are too close to rank with confidence.", "The electrons with a U may settle in several states, and this is the lowest that a search found in this cell."]}, "run_times": {"this_property": ["r²SCAN+U single point with electric field gradients (16 atoms, 96 k-points, spin-polarised): 77 s on 16 vCPUs (Intel Xeon).", "r²SCAN+U single point (16 atoms, 96 k-points, spin-polarised): 72 s on 16 vCPUs (Intel Xeon).", "Together these used 40 vCPU-minutes."]}}